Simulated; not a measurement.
{"guest": "B", "face": "NiAl(110)", "about": "B on the face and between the atoms under it. That bears on whether it gathers at the face of a growing film of NiAl, or is buried in it. The face was cut from the crystal with a = 2.88 Å, with Al and Ni outermost.", "coverage": "1 B atom in the cell, or 1.4 on each nm²", "method": "Plane-wave PAW DFT in VASP 6.6.1, with its usual datasets at 450 eV. rev-vdW-DF2 made the structures, from the proposals of the learned potential PET-MAD. RPBE, BEEF-vdW and r²SCAN+rVV10 are single points on those, with all lengths scaled to each one's own lattice. The face is an ideal one, in a small cell with no other defect, and energies are electronic unless they say otherwise. The slab is Al36Ni36, 10.3 Å thick with its lowest 24 atoms held, in a cell of 0.70 nm² by 23.7 Å. Its k-mesh is 3×3 for structures and 4×4 shifted for energies, which are extrapolated from a Gaussian smearing of 0.2 eV, and have a dipole correction. The slab's runs have no spin, and each state was tested for a magnet from one start in rev-vdW-DF2. Against rev-vdW-DF2's, lengths are +1.3% in RPBE, +0.7% in BEEF-vdW, -0.7% in r²SCAN+rVV10. A depth is measured from the surface that a ball of radius 4 Å traces as it rolls over the film's nuclei. An atom is on the face where that is negative, shallow down to 2.15 Å, and deep from there to 4.3 Å.", "search": "PET-MAD relaxed 129 starts of the atom, on the face and under it, and found 14 minima that leave the other atoms on their sites. DFT relaxed the lowest few of each zone, and also started in up to three shallow holes where PET-MAD has no minimum. A zone's state is the lowest that ended there. Any structure in which whole planes of the film had slid was set aside, even if lower, since these values are for the unfaulted film. PET-MAD then tried 14 bands between near minima, and 48 pushes of the atom. A top is the highest saddle that DFT converged on the lowest route that was found between two states, and was followed down on both sides. A route may begin at any site on the face whose depth is less than −0.8 Å, since moves along the face are taken to be easier. A lower state or route may exist, and a hop this near the face needn't have the bulk's barrier. Last, as a test, each buried state with a film atom over 0.6 Å off its clean site was shaken at random, by about 0.08 Å an atom, and relaxed again. One such shake can miss an unstable state.", "known_errors": ["Our check against measurements, mostly quoted ones, had only lone atoms in pure metals, with no halogen and only two on a lattice site. It added the interstitials' zero-point energies. For the deepest H's energy against the enthalpy of solution in the bulk, in 14 cases (H), rev-vdW-DF2 was off by a mean 0.11 eV (24% of their mean size), and by 21% in the changes between them, which met our mark. The first figure is 42% in RPBE, 52% in BEEF-vdW and 23% in r²SCAN+rVV10. For the face's state against the deepest, beside the enthalpy of segregation, in 15 cases (C, S, Si and H), rev-vdW-DF2 was off by a mean 0.29 eV (23% of their mean size), and by 56% in the changes between them, which missed our mark. The first figure is 25% in RPBE, 25% in BEEF-vdW and 30% in r²SCAN+rVV10. Those on a lattice site were off by 0.70 eV (50%) and 0.75 eV (79%), against measurements that we had marked beforehand as weak.", "For the barriers against measured ones, most of which are of diffusion in the bulk and were set beside the inner hop's, in 15 cases (C, H, N and O), rev-vdW-DF2 was off by a mean 0.24 eV (18% of their mean size), and by 34% in the changes between them, which missed our mark. The first figure is 17% in RPBE, 19% in BEEF-vdW and 19% in r²SCAN+rVV10.", "In random samples, the differences between a case's states and tops moved by a mean 0.01 eV (1% of their mean size) and at most 0.10 eV, in 174 cases, with two more k-points each way in rev-vdW-DF2. Lone atoms' formation energies then moved by a mean 0.01 eV (1% of their mean size) and at most 0.14 eV, in 171 cases. The Bader charges' grid wasn't tested.", "Our DFT code, a second code with its own datasets, differed on the energies between states and tops by a mean 0.02 eV (1% of their mean size) and at most 0.14 eV, in 122 cases, and in r²SCAN+rVV10 by a mean 0.02 eV (1% of their mean size) and at most 0.15 eV, in 122 cases. It didn't repeat the formation energies.", "On lattice sites, a larger slab moved those differences in rev-vdW-DF2 by a mean 0.11 eV (13% of their mean size) and at most 0.53 eV, in 18 cases, and the formation energies by a mean 0.09 eV (5% of their mean size) and at most 0.59 eV, in 20 cases.", "Between the atoms, a larger slab moved those differences in rev-vdW-DF2 by a mean 0.08 eV (4% of their mean size) and at most 0.37 eV, in 9 cases, and the formation energies by a mean 0.05 eV (4% of their mean size) and at most 0.20 eV, in 9 cases.", "With three times the starts, on the same potential, 1 of 119 states and 1 of 15 tops were new or over 0.05 eV lower."], "states": {"on the face": {"formation_energy_eV": {"from": "BH3 less 3/2 H2, in the gas", "rev-vdW-DF2": -0.35, "RPBE": -0.13, "BEEF-vdW": -0.07, "r²SCAN+rVV10": -0.31, "range": "0.28 eV, 130% of their mean size", "signs": "agree"}, "in_rev-vdW-DF2": {"depth_Å": -0.99, "height_over_the_clean_face's_outermost_atoms_Å": 0.51, "nearest_neighbours_Å": {"Ni": [1.86, 1.86], "Al": [2.16, 2.16]}, "bader_charge_e": -1.1, "largest_move_of_a_film_atom_Å": 0.34, "strain_energy_of_the_film_without_its_guests_on_the_structures_mesh_eV": 0.48, "wavenumbers_cm-1": "354 556 719", "it_and_its_neighbours_Å": "B 0.00 0.00 0.51; Ni 0.59 -1.66 -0.08; Ni -0.59 1.66 -0.08; Al -1.98 -0.69 0.02; Al 1.98 0.69 0.02"}}, "shallow": {"formation_energy_eV": {"from": "BH3 less 3/2 H2, in the gas", "rev-vdW-DF2": 0.29, "RPBE": 0.61, "BEEF-vdW": 0.62, "r²SCAN+rVV10": 0.53, "range": "0.33 eV, 64% of their mean size", "signs": "agree"}, "energy_over_that_on_the_face_eV": {"rev-vdW-DF2": 0.64, "RPBE": 0.73, "BEEF-vdW": 0.69, "r²SCAN+rVV10": 0.84, "range": "0.20 eV, 28% of their mean size", "signs": "agree"}, "in_rev-vdW-DF2": {"depth_Å": 0.62, "height_over_the_clean_face's_outermost_atoms_Å": -0.74, "nearest_neighbours_Å": {"Ni": [1.97, 1.97, 2.01, 2.04], "Al": [2.13, 2.16]}, "bader_charge_e": -0.93, "largest_move_of_a_film_atom_Å": 1.18, "strain_energy_of_the_film_without_its_guests_on_the_structures_mesh_eV": 1.44, "wavenumbers_cm-1": "479 530 595", "it_and_its_neighbours_Å": "B 0.00 0.00 -0.74; Ni -0.64 -1.77 -0.19; Ni -1.66 0.91 -0.21; Ni 0.18 1.51 -2.06; Ni 1.12 -1.10 -2.04; Al -1.39 -0.53 -2.27; Al 1.35 0.41 0.89"}}, "deep": {"formation_energy_eV": {"from": "BH3 less 3/2 H2, in the gas", "rev-vdW-DF2": 1.23, "RPBE": 1.45, "BEEF-vdW": 1.49, "r²SCAN+rVV10": 1.58, "range": "0.35 eV, 24% of their mean size", "signs": "agree"}, "energy_over_that_on_the_face_eV": {"rev-vdW-DF2": 1.58, "RPBE": 1.57, "BEEF-vdW": 1.56, "r²SCAN+rVV10": 1.89, "range": "0.33 eV, 20% of their mean size", "signs": "agree"}, "in_rev-vdW-DF2": {"depth_Å": 2.33, "height_over_the_clean_face's_outermost_atoms_Å": -2.56, "nearest_neighbours_Å": {"Ni": [1.91, 1.91, 2.22, 2.32], "Al": [2.06, 2.07]}, "bader_charge_e": -1.43, "largest_move_of_a_film_atom_Å": 0.67, "strain_energy_of_the_film_without_its_guests_on_the_structures_mesh_eV": 1.91, "wavenumbers_cm-1": "380 644 658", "it_and_its_neighbours_Å": "B 0.00 0.00 -2.56; Ni -1.02 1.50 -1.97; Ni 0.20 -1.82 -1.99; Al -0.77 -0.32 -4.45; Al 1.83 0.55 -1.78; Ni 0.77 1.62 -3.87; Ni 1.65 -0.86 -3.94"}}}, "barriers": {"rates": "By transition-state theory for one atom, at kT/h over the highest in free energy of the top and the two states, with no tunnelling or count of equivalent paths. Only that atom vibrates, harmonically and as in rev-vdW-DF2, with modes under 50 cm⁻¹ raised to that. At a top it has the two modes across its own motion.", "°C": [200, 300, 400], "from the face to the shallow state": {"route": "PET-MAD's route has 1 saddle. DFT tried the tops of 2 routes.", "inward": {"barrier_eV": {"rev-vdW-DF2": 0.79, "RPBE": 0.82, "BEEF-vdW": 0.81, "r²SCAN+rVV10": 0.97, "range": "0.18 eV, 21% of their mean size"}, "rev-vdW-DF2_zero_point_change_to_the_top_eV": -0.02, "rev-vdW-DF2_prefactor_at_300_°C_per_s": "7.1e+12", "log10_rate_constant_per_s": {"rev-vdW-DF2": [4.6, 6.1, 7.1], "RPBE": [4.4, 5.9, 6.9], "BEEF-vdW": [4.4, 5.9, 6.9], "r²SCAN+rVV10": [2.7, 4.5, 5.8], "range": [1.9, 1.6, 1.3]}}, "outward": {"barrier_eV": {"rev-vdW-DF2": 0.15, "RPBE": 0.08, "BEEF-vdW": 0.13, "r²SCAN+rVV10": 0.13, "range": "0.07 eV, 57% of their mean size"}, "rev-vdW-DF2_zero_point_change_to_the_top_eV": -0.02, "rev-vdW-DF2_prefactor_at_300_°C_per_s": "7.6e+12", "log10_rate_constant_per_s": {"rev-vdW-DF2": [11.4, 11.7, 11.9], "RPBE": [12.2, 12.4, 12.5], "BEEF-vdW": [11.7, 12.0, 12.1], "r²SCAN+rVV10": [11.7, 11.9, 12.1], "range": [0.8, 0.7, 0.6]}}, "top_in_rev-vdW-DF2": {"depth_Å": 0.01, "height_over_the_clean_face's_outermost_atoms_Å": -0.39, "nearest_neighbours_Å": {"Ni": [1.9, 1.9, 2.2], "Al": [2.09, 2.11]}, "bader_charge_e": -1.17, "largest_move_of_a_film_atom_Å": 0.85, "strain_energy_of_the_film_without_its_guests_on_the_structures_mesh_eV": 1.61, "wavenumbers_cm-1": "598 652", "it_and_its_neighbours_Å": "B 0.00 0.00 -0.39; Ni 0.02 1.89 -0.15; Ni 1.31 -1.36 -0.14; Al -1.84 -0.46 0.49; Al 0.83 0.40 -2.29; Ni -0.69 -1.52 -1.82"}, "minima_on_its_two_sides_in_rev-vdW-DF2": {"outer": {"is": "on the face", "depth_Å": -0.98, "eV_against_the_top_on_the_structures_mesh": -0.76}, "inner": {"is": "shallow", "depth_Å": 0.62, "eV_against_the_top_on_the_structures_mesh": -0.16}}}, "from the shallow state to the deep state": {"route": "PET-MAD's route has 1 saddle.", "inward": {"barrier_eV": {"rev-vdW-DF2": 1.02, "RPBE": 0.92, "BEEF-vdW": 0.94, "r²SCAN+rVV10": 1.11, "range": "0.19 eV, 19% of their mean size"}, "rev-vdW-DF2_zero_point_change_to_the_top_eV": -0.01, "rev-vdW-DF2_prefactor_at_300_°C_per_s": "7.2e+12", "log10_rate_constant_per_s": {"rev-vdW-DF2": [2.1, 4.0, 5.4], "RPBE": [3.1, 4.9, 6.1], "BEEF-vdW": [2.9, 4.7, 5.9], "r²SCAN+rVV10": [1.2, 3.3, 4.7], "range": [1.9, 1.6, 1.4]}}, "outward": {"barrier_eV": {"rev-vdW-DF2": 0.08, "RPBE": 0.09, "BEEF-vdW": 0.07, "r²SCAN+rVV10": 0.05, "range": "0.04 eV, of values near zero"}, "rev-vdW-DF2_zero_point_change_to_the_top_eV": -0.02, "rev-vdW-DF2_prefactor_at_300_°C_per_s": "7.2e+12", "log10_rate_constant_per_s": {"rev-vdW-DF2": [12.2, 12.4, 12.5], "RPBE": [12.1, 12.3, 12.4], "BEEF-vdW": [12.3, 12.4, 12.5], "r²SCAN+rVV10": [12.5, 12.6, 12.6], "range": [0.4, 0.3, 0.2]}}, "top_in_rev-vdW-DF2": {"depth_Å": 2.1, "height_over_the_clean_face's_outermost_atoms_Å": -2.22, "nearest_neighbours_Å": {"Ni": [1.82, 1.85], "Al": [2.1, 2.13, 2.19]}, "bader_charge_e": -1.48, "largest_move_of_a_film_atom_Å": 0.51, "strain_energy_of_the_film_without_its_guests_on_the_structures_mesh_eV": 1.39, "wavenumbers_cm-1": "581 795", "it_and_its_neighbours_Å": "B 0.00 0.00 -2.22; Ni -0.80 1.61 -1.95; Ni 0.47 -1.78 -2.07; Al 2.01 0.53 -1.94; Al -0.32 -0.27 -4.32; Al -2.03 -0.83 -2.12"}, "minima_on_its_two_sides_in_rev-vdW-DF2": {"outer": {"is": "shallow", "depth_Å": 0.69, "eV_against_the_top_on_the_structures_mesh": -1.01}, "inner": {"is": "deep", "depth_Å": 2.31, "eV_against_the_top_on_the_structures_mesh": -0.08}}}}, "doubts": ["Some of these results are doubtful; see the notes after them."], "notes_on_the_results": {"doubts": ["The deep state has a whole plane of the film shifted sideways by 0.4 Å, so its energy may depend on the slab's size."]}, "run_times": ["a search with the learned potential PET-MAD, 6 runs (72 to 73 atoms): 34 to 967 s each on 16 vCPUs (AMD EPYC, Intel Xeon).", "rev-vdW-DF2 single point on a slab in our DFT code, 6 runs (72 to 73 atoms): 43 to 136 s each on 16 vCPUs (AMD EPYC, Intel Xeon).", "r²SCAN+rVV10 single point on a slab in our DFT code, 6 runs (72 to 73 atoms): 124 to 433 s each on 16 vCPUs (AMD EPYC, Intel Xeon)."]}